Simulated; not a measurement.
{"material": "P4/nmm LaOBr(001) on Fm-3m NbN(100)", "what": "A dielectric film's permittivity, and the inverse capacitance of its ideal interface, calculated in r²SCAN+rVV10", "check_against_measurements": "The interface capacitance from this method failed its check against measurements, so it is only an ideal, abrupt interface's and shouldn't be taken for a real device's. On six measured capacitors it did worse than guessing, being about 60 m²/F too low for two of amorphous Al₂O₃, for which sapphire stood in, and from 7 too low to 9 too high for the others. The permittivities were far better than guessing, but also missed the bars that were set beforehand: the static one through a few crystals with soft modes, and the electronic one narrowly.", "cell": {"method": "Both lattices are from r²SCAN+rVV10 in VASP, and the electrode is strained to fit the film. This is the pair's smallest fit, whose faces needn't be those that would grow. The learned potential PET-MAD, with D3's dispersion, relaxed 32 placings and chose the endings and how the two lie. r²SCAN+rVV10 in our DFT code then relaxed the stack to 0.01 eV/Å, within any symmetry that it nearly had, and with the electrode's last 3 Å held where that potential left it. The DFT runs have no spin. It wasn't searched for unstable modes, and nothing tests whether the two would react.", "film": {"bulk_lattice_lengths_A": [4.143, 4.143, 7.401], "atoms": 150, "thickness_between_outer_atoms_A": 35.2, "plane_at_the_interface_before_relaxing": "5 Br"}, "electrode": {"bulk_lattice_lengths_A": [4.404, 4.404, 4.404], "atoms": 90, "thickness_between_outer_atoms_A": 9.3, "plane_at_the_interface_before_relaxing": "9 Nb and 9 N", "strain_in_the_plane": "−0.8% and −0.8%"}, "shortest_distance_across": "3.09 Å, from the electrode's Nb to the film's Br"}, "with_frozen_ions": {"method": "r²SCAN+rVV10, with electrons and then holes drawn in by a charged sheet over the film. The ions are frozen.", "program": "our DFT code", "no_value": "The gate changed the filling of the film's own levels by more than our limit, which is 2% of the added carriers, with both electrons and holes. That says nothing of a real stack's leakage, since this functional's gaps are too narrow and the levels may belong to the film's cut faces."}, "bulk_crystal": {"method": "The dielectric response of the film's bulk crystal in r²SCAN+rVV10, along the film's normal, at 0 K and in a fixed cell", "program": "our DFT code", "known_error": "Against measurements, the electronic value was 5% too high on average (41 crystals). The static one was a median of 5% off (43), but up to 60% too high where a mode is soft, and over three times too high in rutile.", "pressure_at_this_lattice_GPa": 0.1, "static_permittivity": 11.1, "electronic_permittivity": 4.27}, "structure": {"about": "As relaxed above. The first 150 atoms are the film's.", "cell_in_the_plane_A": [[4.143, 8.287], [-8.287, 4.143]], "symbols": "Br La O O La Br Br La O O La Br Br La O O La Br Br La O O La Br Br La O O La Br Br La O O La Br Br La O O La Br Br La O O La Br Br La O O La Br Br La O O La Br Br La O O La Br Br La O O La Br Br La O O La Br Br La O O La Br Br La O O La Br Br La O O La Br Br La O O La Br Br La O O La Br Br La O O La Br Br La O O La Br Br La O O La Br Br La O O La Br Br La O O La Br Br La O O La Br Br La O O La Br Nb N Nb N Nb N Nb N Nb N Nb N Nb N Nb N Nb N Nb N Nb N Nb N Nb N Nb N Nb N Nb N Nb N Nb N Nb N Nb N Nb N Nb N Nb N Nb N Nb N Nb N Nb N Nb N Nb N Nb N Nb N Nb N Nb N Nb N Nb N Nb N Nb N Nb N Nb N Nb N Nb N Nb N Nb N Nb N Nb N", "positions_A": "-2.05 4.14 53.07; -4.12 6.21 51.49; -4.12 4.14 50.29; -2.05 6.21 50.29; -2.05 4.14 49.10; -4.12 6.22 47.61; -2.05 4.14 45.57; -4.12 6.22 44.08; -4.12 4.14 42.88; -2.05 6.22 42.88; -2.05 4.15 41.68; -4.12 6.22 40.19; -2.05 4.15 38.16; -4.12 6.22 36.67; -4.12 4.15 35.47; -2.05 6.22 35.47; -2.05 4.15 34.28; -4.12 6.22 32.78; -2.05 4.15 30.75; -4.12 6.23 29.27; -4.12 4.16 28.07; -2.05 6.23 28.07; -2.05 4.16 26.88; -4.13 6.23 25.37; -2.05 4.16 23.34; -4.13 6.23 21.88; -4.13 4.15 20.66; -2.07 6.24 20.66; -2.05 4.16 19.48; -4.21 6.14 17.89; -2.05 8.29 53.07; -4.12 10.36 51.49; -4.12 8.29 50.29; -2.05 10.36 50.29; -2.05 8.29 49.10; -4.12 10.36 47.61; -2.05 8.29 45.57; -4.12 10.36 44.08; -4.12 8.29 42.88; -2.05 10.36 42.88; -2.05 8.29 41.68; -4.12 10.36 40.19; -2.05 8.29 38.16; -4.12 10.36 36.67; -4.12 8.29 35.47; -2.05 10.36 35.47; -2.05 8.29 34.28; -4.12 10.37 32.78; -2.05 8.30 30.75; -4.12 10.37 29.27; -4.12 8.30 28.07; -2.05 10.37 28.07; -2.05 8.30 26.88; -4.13 10.37 25.38; -2.06 8.31 23.34; -4.13 10.38 21.85; -4.13 8.29 20.66; -2.04 10.38 20.66; -2.05 8.31 19.49; -4.13 10.37 18.01; -6.20 4.14 53.07; 0.02 2.07 51.49; -8.27 4.14 50.29; -6.20 6.21 50.29; -6.20 4.14 49.10; 0.02 2.07 47.61; -6.20 4.14 45.57; 0.02 2.07 44.08; 0.02 0.00 42.88; -6.20 6.22 42.88; -6.20 4.15 41.68; 0.02 2.07 40.19; -6.20 4.15 38.16; 0.02 2.08 36.67; 0.02 0.01 35.47; -6.20 6.22 35.47; -6.20 4.15 34.28; 0.02 2.08 32.78; -6.20 4.15 30.75; 0.02 2.08 29.27; 0.02 0.01 28.07; -6.20 6.23 28.07; -6.20 4.16 26.88; 0.02 2.09 25.37; -6.20 4.16 23.34; 0.02 2.10 21.88; 0.02 0.04 20.66; -6.20 6.24 20.67; -6.20 4.17 19.48; 0.08 2.21 17.89; 2.09 4.14 53.07; 0.02 6.21 51.49; 0.02 4.14 50.29; 2.09 6.21 50.29; 2.09 4.14 49.10; 0.02 6.22 47.61; 2.09 4.14 45.57; 0.02 6.22 44.08; 0.02 4.14 42.88; 2.09 6.22 42.88; 2.09 4.15 41.68; 0.02 6.22 40.19; 2.09 4.15 38.16; 0.02 6.22 36.67; 0.02 4.15 35.47; 2.09 6.22 35.47; 2.09 4.15 34.28; 0.02 6.22 32.78; 2.09 4.15 30.75; 0.02 6.23 29.27; 0.02 4.16 28.07; 2.09 6.23 28.07; 2.09 4.16 26.88; 0.02 6.23 25.37; 2.09 4.17 23.34; 0.01 6.24 21.88; 0.02 4.18 20.66; 2.07 6.24 20.66; -6.20 8.30 19.48; -0.08 6.31 17.89; 2.09 8.29 53.07; -4.12 2.07 51.49; 0.02 8.29 50.29; -2.05 2.07 50.29; 2.09 8.29 49.10; -4.12 2.07 47.61; 2.09 8.29 45.57; -4.12 2.07 44.08; 0.02 8.29 42.88; -2.05 2.07 42.88; 2.09 8.29 41.68; -4.12 2.07 40.19; 2.09 8.29 38.16; -4.12 2.08 36.67; 0.02 8.29 35.47; -2.05 2.08 35.47; 2.09 8.29 34.28; -4.12 2.08 32.78; 2.09 8.30 30.75; -4.12 2.08 29.27; 0.02 8.30 28.07; -2.05 2.08 28.07; 2.09 8.30 26.88; -4.12 2.09 25.37; 2.09 8.30 23.34; -4.12 2.09 21.88; 0.02 8.31 20.67; -2.04 2.09 20.66; 2.08 8.31 19.49; 0.13 10.32 17.89; -4.87 5.66 6.28; -2.80 6.35 6.00; -2.80 6.36 8.21; -4.87 5.67 8.41; -4.74 5.68 10.68; -2.75 6.48 10.44; -2.86 6.23 12.66; -4.97 5.54 12.82; -4.94 5.76 14.91; -2.77 6.29 14.96; -3.49 8.43 6.28; -1.42 9.12 6.00; -1.42 9.12 8.21; -3.49 8.43 8.41; -3.47 8.59 10.61; -1.36 9.09 10.58; -1.38 9.20 12.92; -3.37 8.34 12.80; -3.54 8.32 14.84; -1.48 9.04 15.25; -2.11 11.19 6.28; -4.18 3.59 6.00; -4.18 3.60 8.21; -2.11 11.19 8.41; -2.24 11.11 10.62; -4.28 3.62 10.45; -4.08 3.55 12.69; -2.06 11.33 12.79; -2.00 11.08 14.82; -4.14 3.57 14.98; -2.11 4.28 6.28; -0.04 4.97 6.00; -0.04 4.98 8.21; -2.11 4.28 8.41; -2.21 4.36 10.65; -0.10 4.85 10.41; 0.07 5.12 12.61; -1.93 4.22 12.75; -2.14 4.26 14.74; -0.03 4.96 14.91; -0.73 7.04 6.28; 1.34 7.73 6.00; 1.34 7.74 8.21; -0.73 7.05 8.41; -0.66 6.93 10.66; 1.34 7.79 10.59; 1.30 7.60 12.93; -0.86 7.10 12.81; -0.59 7.10 14.89; 1.47 7.74 15.25; 0.65 9.81 6.28; -1.42 2.21 6.00; -1.42 2.21 8.21; 0.65 9.81 8.41; 0.61 9.91 10.69; -1.53 2.29 10.42; -1.27 2.11 12.63; 0.79 9.72 12.83; 0.58 9.69 14.90; -1.39 2.21 14.93; 0.65 2.90 6.28; -5.56 7.73 6.00; -5.56 7.74 8.21; 0.65 2.90 8.41; 0.56 2.79 10.64; -5.56 7.73 10.61; -5.46 7.67 12.94; 0.73 3.04 12.78; 0.76 2.80 14.87; -5.58 7.81 15.28; 2.03 5.66 6.28; -4.18 10.50 6.00; -4.18 10.50 8.21; 2.03 5.67 8.41; 1.91 5.66 10.63; -4.34 10.58 10.40; -4.02 10.41 12.57; 2.20 5.58 12.78; 2.00 5.70 14.82; -4.12 10.46 14.88; 3.41 8.43 6.28; -6.94 4.97 6.00; -6.94 4.98 8.21; 3.42 8.43 8.41; 3.43 8.55 10.64; -6.88 4.96 10.58; -7.05 5.02 12.91; 3.35 8.25 12.78; 3.51 8.47 14.81; -6.89 4.87 15.22"}, "run_times": ["structure search with the learned potential PET-MAD and D3 (240 atoms): 388 s on 16 vCPUs (AMD EPYC).", "r²SCAN+rVV10 relaxation of the stack in our DFT code (240 atoms): 2,361 s on 32 vCPUs (AMD EPYC).", "r²SCAN+rVV10 gating of the stack with frozen ions in our DFT code, 2 runs (240 atoms): 884 to 1,709 s each on 60 vCPUs (AMD EPYC, Intel Xeon).", "r²SCAN+rVV10 dielectric response of the bulk crystal in our DFT code (6 atoms): 66 s on 16 vCPUs (Intel Xeon)."]}